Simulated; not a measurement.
{"formula": "Cs2TeS3", "space_group": "P2_1/c", "property": "band gap", "method": {"name": "HSE06, without phonons or spin–orbit coupling, but for the values that name the coupling", "program": "dft", "known_error": "In our tests on 150 semiconductors to which it gave 1 to 4 eV, HSE06 missed the measured gap by 0.3 eV on average, and was up to about 1 eV too narrow in ionic ones."}, "notes": ["HSE06's band edges were sought on its k-mesh, at points where the ground state's bands lie at or near their edges, and where its own levels pointed to a narrower gap. So a place that symmetry doesn't fix is usually taken from those bands, and is only rough.", "The change that spin–orbit coupling makes to the gap is from HSE06 made self-consistent with it.", "Coordinates of k are in the reciprocal axes of the conventional cell."], "structure": {"cell": {"a": 9.943, "b": 12.606, "c": 16.916, "beta": 124.8}, "sites": [["Cs", "4e", 0.1132, 0.1463, 0.0907], ["Cs", "4e", 0.1783, 0.1338, 0.8546], ["Cs", "4e", 0.1952, 0.587, 0.128], ["Cs", "4e", 0.3786, 0.7255, 0.417], ["Te", "4e", 0.2128, 0.03, 0.3873], ["Te", "4e", 0.4594, 0.6137, 0.7041], ["S", "4e", -0.0014, 0.6173, 0.2507], ["S", "4e", 0.073, 0.6172, 0.8933], ["S", "4e", 0.2012, 0.6379, 0.6758], ["S", "4e", 0.2552, 0.1391, 0.5128], ["S", "4e", 0.408, 0.5108, 0.5733], ["S", "4e", 0.4606, 0.2228, 0.3232]], "relaxed_in": "r²SCAN+rVV10", "starting_structure": "a calculated one from the Materials Project"}, "values": {"band_gap_eV": 3.37, "gap_type": "indirect, but nearly direct", "valence_top_at": "Γ", "conduction_bottom_at": "near k = (0.5, 0.17, 0)", "least_direct_gap_eV": 3.39, "least_direct_gap_at": "Γ", "band_gap_with_spin_orbit_eV": 3.33, "least_direct_gap_with_spin_orbit_eV": 3.35}, "ground_state": {"method": "r²SCAN+rVV10", "program": "dft", "energy_above_hull_meV_per_atom": 0, "band_gap_eV": 2.71, "band_gap_with_spin_orbit_eV": 2.68, "magnetic_order": "none"}, "run_times": {"this_property": ["HSE06 single point with band energies, 2 runs (48 atoms, 2 k-points): 25 s (bands at 1 k-point) and 65 s (bands at 7 k-points) on 32 vCPUs (AMD EPYC).", "HSE06+SOC single point with band energies (48 atoms, 2 k-points, bands at 1 k-point): 1.8 min on 32 vCPUs (AMD EPYC).", "Together these used 1.8 vCPU-hours."]}}